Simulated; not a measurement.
{"formula": "ZrCo4Sn", "space_group": "F-43m", "property": "Mössbauer parameters", "of": {"nucleus": "119Sn"}, "method": {"name": "r²SCAN", "program": "dft", "known_error": "In our tests its isomer shifts missed 27 measured ones by 0.12 mm/s on average, and its splittings were typically a quarter off, and too large for tin(II)."}, "notes": ["The parameters are for atoms at rest. Velocities are for the γ ray of 23.87 keV.", "The hyperfine field rests on the calculated magnetic order, leaves out its orbital and dipolar parts, and isn't given as a value. At Sb in Pd₂MnSb it was 15% too large (Phys. Rev. C 13, OSTI 7362589).", "The isomer shift is against CaSnO₃ or SnO₂, from the density at the nucleus by a straight line that is fitted to the measured shifts of 27 sites. How well it ranks similar crystals hasn't been tested.", "The values leave out spin–orbit coupling.", "The remaining notes are on the crystal's structure and ground state.", "r²SCAN puts the magnetic metals Cr, Fe and Co too low in energy beside many of their compounds, so one that has been made can seem unstable, most of all where that element is among its competing phases.", "r²SCAN can give a metal moments that are too large, or that the real one lacks, and can choose the wrong order."], "structure": {"cell": {"a": 6.939}, "sites": [["Zr", "4a", 0, 0, 0], ["Co", "16e", 0.6265, 0.6265, 0.6265], ["Sn", "4c", 0.25, 0.25, 0.25]], "relaxed_in": "r²SCAN", "starting_structure": "a calculated one from the Alexandria database"}, "values": {"sites": {"Sn": {"isomer_shift_mm_per_s": 1.28, "quadrupole_splitting_mm_per_s": 0, "contact_hyperfine_field_T": null}}}, "ground_state": {"method": "r²SCAN", "program": "dft", "energy_above_hull_meV_per_atom": 103, "magnetic_order": "ferromagnetic"}, "notes_on_the_results": {"notes": ["At Sn the calculation gives a contact hyperfine field of +62.0 T, counted as positive along the crystal's net spin moment.", "By Löwdin's projections, Sn's valence shell holds 1.36 s and 3.32 p electrons. These counts move charge from anions to cations, so they compare only between sites with like neighbours, and to about 0.03 electron. In a few test crystals an s electron was worth about +3.6 mm/s of shift, and a p electron −0.4."]}, "run_times": {"this_property": ["r²SCAN single point with electric field gradients (6 atoms, 17×17×17 k-mesh, spin-polarised): 40 s on 16 vCPUs (AMD EPYC).", "r²SCAN single point with electric field gradients (6 atoms, 13×13×13 k-mesh, spin-polarised): 63 s on 4 vCPUs (AMD EPYC).", "r²SCAN single point (6 atoms, 1,024 k-points, spin-polarised): 48 s on 4 vCPUs (AMD EPYC).", "Together these used 18 vCPU-minutes."]}}